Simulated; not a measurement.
{"formula": "Na2BeF4", "space_group": "P2_1/c", "property": "lattice thermal conductivity", "of": {"temperature_K": 300}, "method": {"name": "the phonons' Boltzmann equation with three-phonon, four-phonon and isotope scattering, and wave-like tunnelling between branches, on forces from r²SCAN", "program": "The DFT code, phono3py 4.13 and FourPhonon 1.3, with our own scripts for the force constants", "known_error": "In our test of r²SCAN near 300 K on 7 crystals with such strongly damped phonons, it was typically a factor of 1.4 from the measured value, and mostly too low."}, "notes": ["The conductivity is a mean over directions, for the perfect lattice as it is at 0 K, whether or not that survives to this temperature.", "The force constants were fitted to the forces in 70 randomly displaced supercells, with Born charges found by perturbation theory with r²SCAN.", "The strongest bonds set the cubic forces' share, which says little of a loosely held atom.", "The carriers' medians are weighted by the heat that each mode carries, and that of the free path needn't be the product of the other two. These medians follow whichever modes still carry the heat, so more scattering can raise them.", "Branches are counted from the lowest at each wavevector.", "The phonons' mesh has 225 wavevectors, and a listed mode's share of the heat is that of all its equivalent wavevectors together. The modes nearest Γ also stand for the longer waves that the mesh misses, so their shares, and those of the lowest frequencies, depend on the mesh. The four-phonon rates are sampled at random, so the lifetime and share of a mode that is scattered mostly that way can be far off.", "Tunnelling between branches is in the conductivity, and is left out of the shares of the heat and of the medians.", "An element's sites are numbered in the order in which the structure lists them.", "Wavevectors q are in the reciprocal axes of the conventional cell.", "The remaining notes are on the crystal's structure and ground state.", "The gap of a halide in r²SCAN is typically 25 to 35% too narrow, by our tests."], "caution": "Some of these results are doubtful; see the notes after them.", "structure": {"cell": {"a": 5.533, "b": 7.926, "c": 8.773, "beta": 118.44}, "sites": [["Na", "4e", 0.0865, 0.1562, 0.3735], ["Na", "4e", 0.3531, 0.0137, 0.1338], ["Be", "4e", 0.2544, 0.6952, 0.9621], ["F", "4e", 0.0154, 0.6821, 0.433], ["F", "4e", 0.1743, 0.6067, 0.7896], ["F", "4e", 0.2876, 0.5644, 0.1015], ["F", "4e", 0.4818, 0.1957, 0.9777]], "relaxed_in": "r²SCAN", "starting_structure": "a measured one from the Crystallography Open Database"}, "values": {"conductivity_W_per_m_K": 1.3, "conductivity_by_axis_W_per_m_K": {"a": 1.5, "b": 1.2, "c": 1.4}, "principal_conductivities_W_per_m_K": [1.2, 1.2, 1.5], "isotopically_pure_conductivity_W_per_m_K": 1.3, "conductivity_in_100_nm_grains_W_per_m_K": 1.2, "conductivity_by_axis_within_one_100_nm_grain_W_per_m_K": {"a": 1.4, "b": 1.1, "c": 1.3}, "frequency_below_which_heat_is_carried_in_100_nm_grains_cm-1": {"50%": 52, "90%": 190}, "percent_of_heat_by_the_lowest_three_branches_in_100_nm_grains": 72, "lattice_thermal_diffusivity_mm2_per_s": 0.49, "isochoric_heat_capacity_MJ_per_m3_K": 2.73, "heat_carriers": {"median_free_path_nm": 9.1, "median_speed_km_per_s": 2.5, "median_lifetime_ps": 2.8, "percent_of_heat_capacity_that_carries_half_the_heat": 0.56}, "frequency_below_which_heat_is_carried_cm-1": {"50%": 47, "90%": 166}, "percent_of_heat_by_frequency_cm-1": {"0 to 50": 52, "50 to 100": 30, "100 to 150": 6, "150 to 200": 3, "200 to 250": 2, "250 to 300": 2, "over 300": 5}, "percent_of_heat_by_branch": {"1": 28, "2": 23, "3": 24, "4": 3, "5": 2, "6": 1, "7 to 84": 19}, "modes_that_carry_the_most_heat": [{"branch": 3, "at": "q = (1/9, 0, 0)", "equivalent_wavevectors": 2, "frequency_cm-1": 38, "speed_km_per_s": 4.8, "lifetime_ps": 7.3, "percent_of_heat": 3.7}, {"branch": 3, "at": "q = (0, 1/5, 0)", "equivalent_wavevectors": 2, "frequency_cm-1": 40, "speed_km_per_s": 4.5, "lifetime_ps": 6.3, "percent_of_heat": 3.4}, {"branch": 3, "at": "q = (1/9, 0, −1/5)", "equivalent_wavevectors": 2, "frequency_cm-1": 46, "speed_km_per_s": 5.4, "lifetime_ps": 4.5, "percent_of_heat": 3.1}, {"branch": 1, "at": "q = (1/9, 1/5, 0)", "equivalent_wavevectors": 4, "frequency_cm-1": 26, "speed_km_per_s": 2.5, "lifetime_ps": 11, "percent_of_heat": 2.7}, {"branch": 3, "at": "q = (0, 0, 1/5)", "equivalent_wavevectors": 2, "frequency_cm-1": 40, "speed_km_per_s": 4.5, "lifetime_ps": 5.5, "percent_of_heat": 2.6}, {"branch": 3, "at": "q = (1/9, 1/5, −1/5)", "equivalent_wavevectors": 4, "frequency_cm-1": 62, "speed_km_per_s": 4.7, "lifetime_ps": 2.6, "percent_of_heat": 2.4}, {"branch": 3, "at": "q = (1/9, 1/5, 0)", "equivalent_wavevectors": 4, "frequency_cm-1": 57, "speed_km_per_s": 4.6, "lifetime_ps": 2.8, "percent_of_heat": 2.4}, {"branch": 1, "at": "q = (1/9, 0, −1/5)", "equivalent_wavevectors": 2, "frequency_cm-1": 21, "speed_km_per_s": 2.5, "lifetime_ps": 15, "percent_of_heat": 2.2}], "heat_capacity_weighted_anharmonic_linewidth_percent_of_frequency": 7.0, "cubic_forces_at_classical_thermal_displacements_percent_of_harmonic": 21, "four_phonon_percent_of_heat_carrying_phonons_scattering": 15, "tunnelling_percent_of_conductivity": 39}, "ground_state": {"method": "r²SCAN", "program": "dft", "energy_above_hull_meV_per_atom": 0, "magnetic_order": "none"}, "notes_on_the_results": {"notes": ["The direction of the lowest principal value lies 25° from the normal to a and b.", "The conductivity would be 13% higher without four-phonon scattering, and unchanged in the relaxation-time approximation.", "Our own correction for the longest sound waves, which phono3py's mesh samples poorly, gives 11% of the conductivity.", "The grains' walls are taken to scatter every phonon. The conductivity in grains includes 0.52 W/(m K) of tunnelling, which was calculated again with the walls' scattering added to the modes' widths. The values by axis within one grain include tunnelling.", "Tunnelling isn't calculated again for the mean values without four-phonon scattering and with one isotope of each element, but is held at 0.52 W/(m K).", "By the fitted force constants, the lowest optical mode at Γ is 80 cm⁻¹, with 74% of its kinetic energy on F (32% on F4 and 23% on F2) and 20% on Na (14% on Na1); and the lowest mode of the waves that double the cell, at q = (0, 1/2, 0), is 53 cm⁻¹, with 59% of its kinetic energy on F (18% on F4 and 16% on F1) and 35% on Na (19% on Na1 and 15% on Na2). A mode can be low because its atoms are heavy, so these shares needn't show which atom is held most loosely.", "At 300 K its phonons are strongly damped. Heat then also shifts their frequencies, which is left out, and can change the value by a third or more.", "A separate calculation of its harmonic spectrum, by frozen waves, found no imaginary mode at its own wavevectors."]}, "run_times": {"this_property": ["Drawing of randomly displaced supercells: 3 s on 4 vCPUs (AMD EPYC).", "r²SCAN single point, 74 runs: from 7 s (112 atoms, 4 k-points) to 25 s (140 atoms, 2×2×2 k-mesh) on 16 vCPUs (AMD EPYC), summing to 15 min.", "r²SCAN DFPT permittivity and Born charges with their ground state (28 atoms, 36 k-points, further k-points of its own for the field's response): 18 s on 16 vCPUs (AMD EPYC).", "phono3py and FourPhonon, phonon Boltzmann transport with three-phonon scattering and randomly sampled four-phonon processes, after a fit of force constants to given forces (28 atoms, 225 three-phonon q-points): 9.2 min on 16 vCPUs (AMD EPYC).", "Together these used 6.5 vCPU-hours."]}}